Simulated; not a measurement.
{"formula": "Zr6CoAu2", "space_group": "P-62m", "property": "orbital make-up of the electronic states", "method": {"name": "r²SCAN, with Löwdin's projections of the states", "program": "our DFT code", "known_error": "In our tests on 61 crystals, our DFT code and VASP agreed within 0.05 eV on a centre and 1 point on a share nine times in ten, but another choice of orbitals often changes a share by 10 to 60% of itself, and typically moves a centre by 0.1 eV, or by 0.3 for an early metal's d and 0.7 for a metal's p."}, "notes": ["Our DFT code projects the states on free atoms' orbitals, made orthogonal by Löwdin's method, and our own script averages over energy, so counts and shares are approximate.", "A shell's centre is the mean energy of the middle 80% of its filled states, over all its element's atoms, and its marks are the means around their 10% and 90% points. Its count includes its share of the bonds, so a formally empty shell has one too.", "Energies are from the Fermi level, and states are counted down to −12 eV, or −17 for Zr 4d. A shell may have gaps between its marks, so its centre is a mean and needn't be a level. Weight in a distant band can pull a mark far out, and the centre too.", "Densities of states are of both spins, and are converged to about 5%, except beside narrow peaks and in dips. Those at the Fermi level are averaged over about 0.1 eV, so beside a steep edge they take in its tail.", "The rest of the states lies in shells that aren't named, such as most elements' outer s, or in no orbital, as between the atoms. Most metals' empty p shells aren't projected on, so their neighbours' counts and shares take in part of that weight.", "These states are calculated without spin–orbit coupling, which would split Au 5d.", "The remaining notes are on the crystal's structure and ground state.", "r²SCAN puts the magnetic metals Cr, Fe and Co too low in energy beside many of their compounds, so one that has been made can seem unstable, most of all where that element is among its competing phases."], "structure": {"cell": {"a": 7.88, "c": 3.382}, "sites": [["Zr", "3f", 0.4015, 0, 0], ["Zr", "3g", 0.7599, 0, 0.5], ["Co", "1a", 0, 0, 0], ["Au", "2d", "1/3", "2/3", 0.5]], "relaxed_in": "r²SCAN", "starting_structure": "a calculated one from the Alexandria database"}, "values": {"filled_shells": {"Zr 4d": {"electrons_per_atom": 3.1, "centre_eV": -1.67, "lower_mark_eV": -4.7, "upper_mark_eV": -0.3}, "Co 3d": {"electrons_per_atom": 7.9, "centre_eV": -2.31, "lower_mark_eV": -3.0, "upper_mark_eV": -1.1}, "Au 5d": {"electrons_per_atom": 9.5, "centre_eV": -5.33, "lower_mark_eV": -5.7, "upper_mark_eV": -4.3}}, "states_at_the_fermi_level_per_eV_per_atom": 1.29, "mean_states_per_eV_per_atom_in_ranges_from_the_fermi_level": {"−1.5 to 0 eV": 1.01, "−0.3 to 0 eV": 0.98, "0 to 0.3 eV": 1.33, "0 to 1.5 eV": 0.98}, "shares_at_the_fermi_level_percent": {"Zr 4d": 73, "Co 3d": 6, "Au 5d": 3, "the rest": 18}, "states_at_the_fermi_level_per_eV_per_atom_of_its_element": {"Zr 4d": 1.41, "Co 3d": 0.75, "Au 5d": 0.18}}, "ground_state": {"method": "r²SCAN", "program": "our DFT code", "energy_above_hull_meV_per_atom": 49, "magnetic_order": "none"}, "notes_on_the_results": {"notes": ["Within 1.5 eV of the Fermi level the density of states, per eV and atom and averaged over about 0.1 eV, is highest (1.58) at −0.60 eV. It stays above half of that from −1.13 to +0.97 eV. Within 1.5 eV of the Fermi level it is lowest (0.60) at −1.25 eV."]}, "run_times": {"this_property": ["Our DFT code, r²SCAN single point with density of states (9 atoms, 275 k-points, 1,900-point k-mesh for the density of states): 30 s on 16 vCPUs (AMD EPYC)."]}}